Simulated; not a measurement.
{"formula": "YGa2", "space_group": "P6/mmm", "property": "relaxed structure and ground state", "method": {"name": "vdW-DF2", "program": "VASP 6.6.1", "in_general": "The crystal is relaxed with density functional theory in VASP, a plane-wave PAW code, using vdW-DF2, a nonlocal van der Waals functional, with spin. DFT starts from a learned potential's guess (PET-MAD or PET-OMat) where that lies near the starting structure, and from the starting structure too where the guess goes far. A few collinear magnetic orders are tried wherever a moment survives, and the relaxation keeps the starting symmetry unless such an order lowers it. All this is at 0 K, for perfectly ordered crystals, without zero-point energy, spin–orbit coupling or a Hubbard U. VASP gives the energies, forces and stresses, and our own optimiser moves the atoms and the cell, with the stress corrected for the finite cutoff."}, "structure": {"cell": {"a": 4.311, "c": 4.236}, "sites": [["Y", "1a", 0, 0, 0], ["Ga", "2d", "1/3", "2/3", 0.5]], "relaxed_in": "vdW-DF2", "starting_structure": "a measured one from the Crystallography Open Database", "before_relaxation": {"space_group": "P6/mmm", "cell": {"a": 4.217, "c": 4.111}, "sites": [["Y", "1a", 0, 0, 0], ["Ga", "2d", "1/3", "2/3", 0.5]]}}, "values": {"volume_Å3_per_atom": 22.73, "density_g_per_cm3": 5.56, "formation_energy_eV_per_atom": -0.483, "band_gap_eV": 0.0, "magnetic_order": "none"}, "measured": ["Measured at an unlisted temperature: a = 4.217 Å and c = 4.111 Å (Yatsenko et al., Journal of the Less-Common Metals 64, 185, 1979; COD 1523117). The relaxed volume is 7.7% larger."], "notes_on_the_results": {"notes": ["Relaxed YGa₂: space group P6/mmm, 3 atoms in the primitive cell, 22.73 Å³ per atom, 5.56 g/cm³", "Neighbours: Y has 12 Ga at 3.27 Å. Ga has 3 Ga at 2.49 Å and 6 Y at 3.27 Å.", "Formation energy: −0.483 eV per atom, from hcp Y (space group P6_3/mmc) and α-Ga (space group Cmce).", "Magnetism: no moments. No lower state came from starting with parallel spins.", "Band gap (vdW-DF2): none, so it is a metal. The density of states at the Fermi level, averaged over about 0.1 eV, is 0.43 per eV per atom."]}, "run_times": {"this_calculation": ["VASP, vdW-DF2 single point, 3 runs (3 atoms, light settings): from 29 s (8×8×8 k-mesh) to 70 s (8×8×8 k-mesh, spin-polarised) on 16 vCPUs (Intel Xeon), summing to 2.2 min.", "The learned potential PET-OMat, finite-difference Hessian to precondition DFT's relaxation, 2 runs (3 atoms): 9 to 10 s each on 4 vCPUs (AMD EPYC).", "VASP, vdW-DF2 relaxation, 2 runs (3 atoms, 3 steps): 95 s (7×7×7 k-mesh) and 2.8 min (1,911 k-points) on 16 vCPUs (Intel Xeon).", "VASP, vdW-DF2 single point with band energies (3 atoms, 9×9×9 k-mesh, bands at 147 k-points): 54 s on 16 vCPUs (AMD EPYC).", "Together these used 2.0 vCPU-hours."]}}